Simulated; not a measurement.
{"material": "A free film of anatase (I4₁/amd) TiO2 with (101) faces, 6 layers of cations thick, in a 2×1 cell, at its crystal's own lattice, bare, doped with 1 × (1 Al for Ti and 1 interstitial H) in the cell", "series": ["A free film of TiO2, 6 layers of cations thick, with 4 in each, at its crystal's own lattice, doped with 1 × (1 Al for Ti and 1 interstitial H) in the cell. What changes is the phase and its face.", "A free film of anatase (I4₁/amd) TiO2 with (101) faces, 6 layers of cations thick, in a 2×1 cell, at its crystal's own lattice, bare, doped with 1 × (a dopant's neutral group) in the cell. What changes is the dopant."], "method": "Plane-wave PAW DFT in VASP 6.6.1, with static nuclei and a 600 eV cutoff, on a neutral periodic film of Ti23AlO48H with 14 Å of vacuum and a dipole correction. It was cut from the crystal's r²SCAN+rVV10 structure (indexed on a cell of 3.775, 3.775 and 9.530 Å at 90.0°, 90.0° and 90.0°), with a face of 7.549 × 5.462 Å at 69.8°. Energies are on a 1×3 k-mesh that is shifted off Γ. Levels are on a 2×2 one with Γ, which can miss a band's edge, and so are HSE06's energies, as differences from r²SCAN+rVV10's. One-shot HSE06 is HSE06's energy and levels on r²SCAN+rVV10's orbitals, without self-consistency. There is no vibrational energy, substrate or electrode. The cell has 24 cation sites, 4 in each layer, so the dopants aren't dilute. At each depth the learned potential PET-MAD, with an electrostatic term of ours, searched their sites and surroundings, from the undoped film's r²SCAN+rVV10 structure. The dopants stay in the named layers of cations, or for an anion beside them, and anything that only balances their charge may lie about a layer further. The middle is only 2 layers under a face's, so it isn't the bulk. It is both central layers, which dopants may share, so the sign of the vacuum's step there can depend on which the search took. r²SCAN+rVV10 relaxed the lowest few, with every atom free and steps from PET-MAD, and the other functionals' values are single points on the lowest that keeps the phase, or failing that the lowest. For the solution energy the undoped film takes up 1 cation of corundum and 0.5 H2O and gives off 1 cation of rutile TiO2, with molecules as free ones at 0 K. By our own mark, a doped film keeps its phase if the bonds of the half of its cations that lie furthest from the dopants are, as vectors, within 0.16 Å of the undoped film's on average.", "known_errors": ["r²SCAN+rVV10's segregation energies, against 4 estimated from annealed surfaces (Y in ZrO2 and Al2O3, Ca in MgO and Mg in Al2O3): 143% off on average (our mark is 50%), and 3 are too large in size; 4 of 4 have the right sign. This missed our marks. Their trends across dopants, and the solution energies, are unchecked.", "The crystals' ionisation energies in HSE06, one-shot or self-consistent, against 9 from photoemission on oxides and GaN: 7% off on average (our mark is 10%), and 3 are too large in size; the changes between them are 71% off (mark 50%), and 24 of 27 go the right way. This missed our marks.", "A search with twice the effort, from another seed, found a lower form, by over 0.05 eV a cell, in 3 of 35 of the dopants' depths that keep their phase. The largest gain was 1.05 eV a cell, or 70% of their mean solution energy.", "In PBEsol, Quantum ESPRESSO's energies for each area differ from VASP's by 1.1% on average, in 82 of our bare films.", "On average over the 83 of our bare TiO2 films that had both, one-shot HSE06 differs from self-consistent HSE06 by 1.2% in the energy for each area, -0.04 eV (-0.4%) in the ionisation energy and +0.40 eV (+10.1%) in the gap.", "All these functionals put the anatase, brookite and α-PbO₂-type crystals under rutile, but calorimetry has the first two 27 and 7 meV per cation over it (Ranade et al., 2002), so comparisons of TiO2's phases are biased against rutile.", "A dopant's own empty level may be further off. One-shot gaps are wider than self-consistent ones by 10% in TiO2, 32% in CeO2, and within 5% of them in our other compounds that had both.", "A doped film often has several nearly tied forms, and which is lowest can change the vacuum's step by 1 eV, or as much as its whole size."], "thickness_at_the_crystal's_density_nm": 2.11, "segregation_energy_eV_per_Al": {"about": "The film's energy with the dopants there, over that with them in its middle.", "in the top layer": {"r²SCAN+rVV10": -0.415, "r²SCAN": -0.409, "PBEsol": -0.32, "LDA": -0.349, "one-shot HSE06": -0.469, "methods_agree_on_the_sign": "yes"}, "in the second layer": {"r²SCAN+rVV10": -0.09, "r²SCAN": -0.096, "PBEsol": -0.1, "LDA": -0.085, "one-shot HSE06": -0.102, "methods_agree_on_the_sign": "yes"}}, "about_the_edges": "Against the vacuum beside each face. The film's own edges are its last filled and first empty levels, wherever in the film they lie.", "the_undoped_film's_own_edges_eV": {"r²SCAN+rVV10": {"top": {"ionisation_energy": 7.69, "electron_affinity": 5.09}, "bottom": {"ionisation_energy": 7.7, "electron_affinity": 5.1}, "gap": 2.6}, "one-shot HSE06": {"top": {"ionisation_energy": 8.38, "electron_affinity": 4.27}, "bottom": {"ionisation_energy": 8.39, "electron_affinity": 4.28}, "gap": 4.11}}, "about_the_sites": "Coordinations are Hoppe's effective ones, with their weighted bond lengths, and charges are Bader's.", "with_the_dopants": {"in the top layer": {"search": "PET-MAD relaxed 574 starts, of which 0 left the phase, and r²SCAN+rVV10 relaxed 3. Of PET-MAD's starts, 2 came from the forms that like dopants or hosts take. The others ended +0.01 and +0.29 eV from this one.", "r²SCAN+rVV10_change_in_the_bonds_far_from_them_A": 0.01, "that_change_in_each_layer_from_the_top_A": [0.12, 0.05, 0.02, 0.01, 0.01, 0.0], "solution_energy_eV_per_Al": {"r²SCAN+rVV10": -0.35, "r²SCAN": -0.282, "PBEsol": -0.166, "LDA": -0.339, "one-shot HSE06": -0.173, "methods_agree_on_the_sign": "yes"}, "change_from_the_undoped_film_in_the_top's_vacuum_over_the_bottom's_eV": {"r²SCAN+rVV10": -0.56, "r²SCAN": -0.56, "PBEsol": -0.56, "LDA": -0.58}, "the_film's_own_edges_eV": {"r²SCAN+rVV10": {"top": {"ionisation_energy": 7.14, "electron_affinity": 4.52}, "bottom": {"ionisation_energy": 7.7, "electron_affinity": 5.08}, "gap": 2.62}, "one-shot HSE06": {"top": {"ionisation_energy": 7.83, "electron_affinity": 3.7}, "bottom": {"ionisation_energy": 8.4, "electron_affinity": 4.27}, "gap": 4.13}}, "r²SCAN+rVV10_sites": [{"what": "Al", "depth_under_the_top_layer_A": -0.24, "coordination": 4.9, "bond_A": 1.858, "bader_charge_e": 2.51}, {"what": "H", "depth_under_the_top_layer_A": -1.73, "distances_to_those_before_A": [2.42]}]}, "in the second layer": {"search": "PET-MAD relaxed 574 starts, of which 0 left the phase, and r²SCAN+rVV10 relaxed 3. Of PET-MAD's starts, 2 came from the forms that like dopants or hosts take. The others ended +0.01 and +0.08 eV from this one.", "r²SCAN+rVV10_change_in_the_bonds_far_from_them_A": 0.02, "that_change_in_each_layer_from_the_top_A": [0.08, 0.11, 0.06, 0.03, 0.01, 0.01], "solution_energy_eV_per_Al": {"r²SCAN+rVV10": -0.025, "r²SCAN": 0.031, "PBEsol": 0.055, "LDA": -0.075, "one-shot HSE06": 0.194, "methods_agree_on_the_sign": "no"}, "change_from_the_undoped_film_in_the_top's_vacuum_over_the_bottom's_eV": {"r²SCAN+rVV10": -0.12, "r²SCAN": -0.12, "PBEsol": -0.1, "LDA": -0.1}, "the_film's_own_edges_eV": {"r²SCAN+rVV10": {"top": {"ionisation_energy": 7.57, "electron_affinity": 4.91}, "bottom": {"ionisation_energy": 7.69, "electron_affinity": 5.04}, "gap": 2.65}, "one-shot HSE06": {"top": {"ionisation_energy": 8.26, "electron_affinity": 4.09}, "bottom": {"ionisation_energy": 8.39, "electron_affinity": 4.22}, "gap": 4.17}}, "r²SCAN+rVV10_sites": [{"what": "Al", "depth_under_the_top_layer_A": 3.14, "coordination": 5.9, "bond_A": 1.913, "bader_charge_e": 2.53}, {"what": "H", "depth_under_the_top_layer_A": 2.25, "distances_to_those_before_A": [2.41]}]}, "in the middle": {"search": "PET-MAD relaxed 574 starts, of which 0 left the phase, and r²SCAN+rVV10 relaxed 3. Of PET-MAD's starts, 2 came from the forms that like dopants or hosts take. The others ended +0.01 and +0.04 eV from this one.", "r²SCAN+rVV10_change_in_the_bonds_far_from_them_A": 0.01, "that_change_in_each_layer_from_the_top_A": [0.0, 0.02, 0.06, 0.14, 0.04, 0.01], "solution_energy_eV_per_Al": {"r²SCAN+rVV10": 0.064, "r²SCAN": 0.127, "PBEsol": 0.154, "LDA": 0.009, "one-shot HSE06": 0.296, "methods_agree_on_the_sign": "too close to tell"}, "change_from_the_undoped_film_in_the_top's_vacuum_over_the_bottom's_eV": {"r²SCAN+rVV10": 0.03, "r²SCAN": 0.03, "PBEsol": 0.02, "LDA": 0.02}, "the_film's_own_edges_eV": {"r²SCAN+rVV10": {"top": {"ionisation_energy": 7.7, "electron_affinity": 5.0}, "bottom": {"ionisation_energy": 7.68, "electron_affinity": 4.98}, "gap": 2.7}, "one-shot HSE06": {"top": {"ionisation_energy": 8.4, "electron_affinity": 4.17}, "bottom": {"ionisation_energy": 8.38, "electron_affinity": 4.15}, "gap": 4.23}}, "r²SCAN+rVV10_sites": [{"what": "Al", "depth_under_the_top_layer_A": 10.06, "coordination": 5.9, "bond_A": 1.896, "bader_charge_e": 2.53}, {"what": "H", "depth_under_the_top_layer_A": 11.26, "distances_to_those_before_A": [2.28]}]}}, "r²SCAN+rVV10_structure_with_the_dopants_in_the_top_layer": {"cell_A": [[7.549, 0.0, 0.0], [1.887, 5.125, 0.0], [0.0, 0.0, 34.3]], "fractional_positions": {"H": "0.2990 0.2841 0.7964", "O": "0.1966 0.2627 0.7817; 0.6691 0.2892 0.7810; 0.5270 0.8806 0.7595; 0.0318 0.8846 0.7594; 0.8547 0.5882 0.7424; 0.3465 0.6051 0.7407; 0.2020 0.1705 0.7116; 0.7109 0.1618 0.7116; 0.0963 0.6044 0.6809; 0.6018 0.5978 0.6805; 0.4556 0.1752 0.6532; 0.9534 0.1781 0.6520; 0.2777 0.8836 0.6379; 0.7781 0.8835 0.6372; 0.1347 0.4612 0.6114; 0.6319 0.4600 0.6109; 0.5271 0.8855 0.5778; 0.0278 0.8862 0.5778; 0.8843 0.4572 0.5518; 0.3845 0.4571 0.5515; 0.2066 0.1682 0.5352; 0.7069 0.1681 0.5351; 0.0635 0.7398 0.5092; 0.5641 0.7398 0.5090; 0.9576 0.1655 0.4757; 0.4574 0.1652 0.4757; 0.3147 0.7366 0.4496; 0.8146 0.7368 0.4495; 0.1369 0.4474 0.4332; 0.6371 0.4473 0.4331; 0.9937 0.0206 0.4070; 0.4935 0.0206 0.4069; 0.8868 0.4478 0.3739; 0.3868 0.4478 0.3739; 0.7432 0.0220 0.3473; 0.2432 0.0219 0.3473; 0.0660 0.7305 0.3313; 0.5661 0.7305 0.3313; 0.9211 0.3101 0.3044; 0.4212 0.3101 0.3044; 0.3115 0.7485 0.2727; 0.8115 0.7485 0.2727; 0.1700 0.3147 0.2445; 0.6700 0.3148 0.2445; 0.9908 0.0313 0.2227; 0.4908 0.0313 0.2227; 0.8438 0.6196 0.2036; 0.3437 0.6197 0.2036", "Ti": "0.7571 0.9781 0.7554; 0.6195 0.5233 0.7397; 0.1172 0.5279 0.7352; 0.1870 0.2436 0.6577; 0.6857 0.2548 0.6558; 0.5469 0.8122 0.6347; 0.0447 0.8123 0.6332; 0.1164 0.5292 0.5556; 0.6157 0.5330 0.5547; 0.4753 0.0944 0.5320; 0.9749 0.0942 0.5315; 0.0464 0.8091 0.4531; 0.5463 0.8106 0.4527; 0.4060 0.3719 0.4300; 0.9059 0.3716 0.4299; 0.9751 0.0939 0.3500; 0.4751 0.0945 0.3498; 0.3358 0.6515 0.3290; 0.8358 0.6512 0.3289; 0.9013 0.3894 0.2449; 0.4013 0.3895 0.2449; 0.2657 0.9315 0.2289; 0.7658 0.9315 0.2288", "Al": "0.2601 0.9573 0.7528"}}, "run_times": ["a crystal's r²SCAN+rVV10 relaxation in VASP, with steps from PET-MAD, 3 runs (6 to 10 atoms): 218 to 385 s each on 8 vCPUs (AMD EPYC, Intel Xeon).", "a search of the faces with the learned potential PET-MAD, 4 runs (36 to 72 atoms): 168 to 471 s each on 16 vCPUs (AMD EPYC, Intel Xeon).", "a film's r²SCAN+rVV10 relaxation in VASP, with steps from PET-MAD (36 atoms): 1,035 s on 16 vCPUs (AMD EPYC).", "a film's r²SCAN+rVV10 relaxation in VASP, with steps from PET-MAD, 10 runs (72 to 73 atoms): 995 to 2,445 s each on 32 vCPUs (AMD EPYC, Intel Xeon).", "a search of the dopants' sites with the learned potential PET-MAD, 12 runs (73 atoms): 161 to 425 s each on 32 vCPUs (AMD EPYC, Intel Xeon).", "a search of the dopants' sites with the learned potential PET-MAD, 4 runs (73 atoms): 23 to 71 s each on 8 vCPUs (AMD EPYC, Intel Xeon).", "a film's single points in VASP, in r²SCAN+rVV10, r²SCAN, PBEsol and the LDA, with Bader's charges by critic2, 4 runs (72 to 73 atoms): 1,820 to 3,202 s each on 32 vCPUs (AMD EPYC, Intel Xeon).", "a film's one-shot HSE06 single point in VASP, after one in r²SCAN+rVV10, 4 runs (72 to 73 atoms): 1,239 to 1,994 s each on 32 vCPUs (AMD EPYC).", "a crystal's single points in VASP, in r²SCAN+rVV10, r²SCAN, PBEsol and the LDA, with Bader's charges by critic2, 3 runs (6 to 12 atoms): 170 to 283 s each on 8 vCPUs (AMD EPYC).", "a crystal's one-shot HSE06 single point in VASP, after one in r²SCAN+rVV10, 3 runs (6 to 12 atoms): 153 to 351 s each on 8 vCPUs (AMD EPYC, Intel Xeon).", "a molecule's r²SCAN+rVV10 relaxation in VASP, and its single points in the other functionals (3 atoms): 457 s on 16 vCPUs (AMD EPYC)."]}